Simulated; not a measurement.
{"formula": "C10H8N2O4", "space_group": "C2/c", "property": "relaxed structure and formation energy", "method": {"name": "r²SCAN+rVV10", "program": "dft", "known_error": "On molecular and organic crystals with hydrogen in our tests, none with a Hubbard U, it put 14 formation energies 0.1 eV per atom below their measured enthalpies, and made volumes 5% too small, on average. Its competing phases and elements may have used any of our builds. Put on one zero, their energies agreed within 0.13 meV per atom in nine of ten, but about one magnetic run in fifty ended in another state."}, "notes": ["A learned potential took the relaxation's first steps, and DFT finished it. No distortion of lower symmetry was looked for, except any that an order of spins or orbitals brings, so the crystal may be unstable against one.", "The hull is built from a list of measured and predicted phases of these elements, in the same method. Most of those were relaxed by a learned potential and then loosely by DFT, which in a few left the potential's cell as it was.", "The formation energy leaves out zero-point energy, which matters with so much hydrogen.", "The cohesive energy is relative to free atoms, and not to free molecules.", "An organic compound can lie far above the hull and still keep, since its bonds change only over high barriers.", "The groups are judged by their atoms' distances, and leave out bonds to metals.", "A label such as C1 counts that element's sites, in the structure's order.", "The formation energy is relative to graphite, H₂ molecules, O₂ molecules and N₂ molecules.", "Our list of phases has no other structure of this formula, so none was compared.", "In a crystal of molecules, the gap in r²SCAN+rVV10 was typically 35 to 45% narrower than by G₀W₀ in our tests."], "values": {"formation_energy_eV_per_atom": -0.235, "energy_above_hull_meV_per_atom": 334, "cohesive_energy_eV_per_atom": 5.1, "band_gap_eV": 2.76, "gap_is_direct": false, "least_direct_gap_eV": 2.79, "density_g_per_cm3": 1.69, "volume_Å3_per_atom": 9.04, "magnetic_order": "none", "covalent_groups_of_non_metals_per_formula_unit": {"C10H8N2O4": 1}, "dimensions_of_bonding": 0, "is_polar": false, "nearest_neighbours_Å": {"C–H": 1.08, "C–O": 1.21, "O–N": 1.23, "C–C": 1.38, "C–N": 1.41}, "neighbours": {"C1 and C2": "2 C at 1.39 Å and 1 N at 1.41 to 1.45 Å", "C3": "2 H at 1.09 Å (108° apart) and 2 C at 1.50 and 1.52 Å (C–C–C 105°)", "C4 and C5": "1 H at 1.08 Å and 2 C at 1.38 to 1.39 Å (C–C–C 118 to 120°)", "C6": "1 O at 1.21 Å, 1 N at 1.41 Å and 1 C at 1.50 Å", "H1, H2, H3 and H4": "1 C at 1.08 to 1.09 Å", "O1": "1 N at 1.23 Å", "O2": "1 C at 1.21 Å", "N1": "3 C at 1.41 Å", "N2": "2 O at 1.23 Å (124° apart) and 1 C at 1.45 Å"}, "lowest_mixture_of_other_formulas": [{"formula": "NH4HCO3", "space_group": "Pccn", "share_of_atoms": 0.417, "formation_energy_eV_per_atom": -0.965, "structure_is_from": "the Materials Project"}, {"formula": "C", "share_of_atoms": 0.354}, {"formula": "NH4CH2O2N", "space_group": "Ibam", "share_of_atoms": 0.229, "formation_energy_eV_per_atom": -0.731, "structure_is_from": "the Materials Project"}], "energy_above_that_mixture_meV_per_atom": 334}, "measured": ["Measured at 120 K: a = 10.373 Å, b = 11.590 Å, c = 7.976 Å and β = 108.14° (Glidewell et al., Acta Crystallographica C, 2005; COD 2014888). The relaxed volume is 4.8% smaller. In the measured cell, the relaxed fractional coordinates put every atom but H within 0.05 Å of its measured place, and every H within 0.19 Å. A measured place of H is often rough, above all where it was found with X-rays, which hardly see H and put it too near the atom that it is bonded to.", "Measured: volume 9.49 Å³/atom (120 K, diffraction)."], "structure": {"cell": {"a": 10.263, "b": 11.483, "c": 7.738, "beta": 107.88}, "sites": [["C", "4e", 0, 0.0754, 0.25], ["C", "4e", 0, 0.837, 0.25], ["C", "8f", 0.0775, 0.3917, 0.2904], ["C", "8f", 0.1018, 0.0155, 0.381], ["C", "8f", 0.1022, 0.1049, 0.8817], ["C", "8f", 0.1189, 0.2667, 0.2832], ["H", "8f", 0.1075, 0.4163, 0.4338], ["H", "8f", 0.1314, 0.4478, 0.2216], ["H", "8f", 0.1773, 0.0636, 0.4844], ["H", "8f", 0.1802, 0.153, 0.9827], ["O", "8f", 0.0576, 0.3398, 0.893], ["O", "8f", 0.2321, 0.2277, 0.3036], ["N", "4e", 0, 0.1982, 0.25], ["N", "4e", 0, 0.7106, 0.25]], "relaxed_in": "r²SCAN+rVV10", "before_relaxation": {"source": "a measured one from the Crystallography Open Database", "space_group": "C2/c", "cell": {"a": 10.373, "b": 11.59, "c": 7.976, "beta": 108.14}, "sites": [["C", "4e", 0, 0.0726, 0.25], ["C", "4e", 0, 0.8371, 0.25], ["C", "8f", 0.0771, 0.3878, 0.2881], ["C", "8f", 0.0989, 0.0132, 0.3795], ["C", "8f", 0.0998, 0.1061, 0.8794], ["C", "8f", 0.1178, 0.2637, 0.2821], ["H", "8f", 0.1063, 0.4169, 0.4109], ["H", "8f", 0.118, 0.4368, 0.2163], ["H", "8f", 0.1657, 0.0545, 0.468], ["H", "8f", 0.1673, 0.1479, 0.9661], ["O", "8f", 0.0564, 0.34, 0.8897], ["O", "8f", 0.2297, 0.225, 0.3031], ["N", "4e", 0, 0.1961, 0.25], ["N", "4e", 0, 0.7104, 0.25]]}}, "notes_on_the_results": {"notes": ["The strongest bonds, judged by their lengths, form separate C₁₀H₈O₄N₂ groups, and the shortest contact between those is H–H at 2.11 Å. Between atoms other than H it is O–N at 2.91 Å.", "No moments survive from a start with parallel spins.", "The band gap is indirect, from a point near k = (0.87, 0, −0.34) to a point near k = (0.63, 0, 0.3). The least direct gap lies at a point near k = (0.32, 0.05, 0.39). Here k is in the reciprocal axes of the conventional cell."]}, "run_times": {"relaxation_and_ground_state": ["The learned potential PET-MAD, first guess at the structure, which DFT may not use (48 atoms): 17 s on 4 vCPUs (AMD EPYC).", "r²SCAN+rVV10 single point (48 atoms, 18 k-points, spin-polarised): 14 s on 16 vCPUs (Intel Xeon).", "r²SCAN+rVV10 relaxation, 2 runs (48 atoms): 14 s (18 k-points, 12 steps) and 20 s (96 k-points, 2 steps) on 16 vCPUs (Intel Xeon).", "r²SCAN+rVV10 single point with band energies, 3 runs (48 atoms, 3×3×3 k-mesh): from 5 s (bands at 27 k-points) to 24 s (bands at 70 k-points) on 16 vCPUs, summing to 37 s.", "Together these used 24 vCPU-minutes."]}}